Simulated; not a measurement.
{"formula": "Ba5BiSbO2", "space_group": "P4/mmm", "property": "band gap under pressure", "method": {"name": "r²SCAN+rVV10, from cells of slightly less and more volume with the shape and atoms relaxed, at 0 K", "program": "dft", "known_error": "In our tests of r²SCAN on nine mostly stiff crystals without moments, the gap's dE/d ln V was on average 1.0 eV from the measured one and its dE/dP 7 meV per GPa, though a soft crystal's error per GPa can be many times that."}, "notes": ["The remaining notes are on the crystal's structure and ground state.", "The ground state's two gaps alone don't show whether spin–orbit coupling has inverted the bands.", "Without spin–orbit coupling, the gap in r²SCAN+rVV10 of a compound of Pb, Bi or Po can be far wider than the real one, as it is in PbTe and Bi₂Te₃.", "With spin–orbit coupling a gap in r²SCAN+rVV10 is usually too narrow, unless the bands are inverted, so it needn't be nearer the real one than the gap without."], "caution": "Some of these results are doubtful; see the notes after them.", "values": {"gap_slope_with_pressure_meV_per_GPa": -20.4, "gap_slope_with_log_volume_eV": 0.84, "least_direct_gap_slope_with_log_volume_eV": 0.84, "hydrostatic_bulk_modulus_GPa": 41.1}, "structure": {"cell": {"a": 5.344, "c": 10.566}, "sites": [["Ba", "1a", 0, 0, 0], ["Ba", "4i", 0, 0.5, 0.2788], ["Bi", "1d", 0.5, 0.5, 0.5], ["Sb", "1c", 0.5, 0.5, 0], ["O", "2g", 0, 0, 0.2408]], "relaxed_in": "r²SCAN+rVV10", "starting_structure": "a calculated one from the Alexandria database"}, "ground_state": {"method": "r²SCAN+rVV10", "program": "dft", "energy_above_hull_meV_per_atom": 54, "band_gap_eV": 0.57, "band_gap_with_spin_orbit_eV": 0.3, "magnetic_order": "none"}, "notes_on_the_results": {"notes": ["With 2% less and more volume (steps of 0.02 in ln V), and the shape and atoms relaxed, the pressure changes by +0.86 and −0.79 GPa, which is a bulk modulus of 41.1 GPa. Each 1% of volume changes a by 0.31% and c by 0.38%.", "The r²SCAN+rVV10 gap changes by −17 meV when squeezed and by +16 meV when stretched, so dE/d ln V is 0.84 eV and dE/dP is −20.4 meV per GPa.", "The gap stays direct, so the least direct gap has nearly the same slope.", "A slope of under 1 eV in the volume is within the method's error, so even its sign is unsure.", "Spin–orbit coupling may invert the bands, and these values, which leave it out, could then be far off."]}, "run_times": {"this_property": ["r²SCAN+rVV10 relaxation in a fixed cell, 5 runs (9 atoms, 128 k-points): from 6 s (1 step) to 10 s (3 steps) on 16 vCPUs, summing to 42 s.", "r²SCAN+rVV10 single point with band energies, 3 runs (9 atoms, bands at 15 k-points): from 12 s (64 k-points) to 14 s (72 k-points) on 4 vCPUs (AMD EPYC), summing to 39 s.", "Together these used 14 vCPU-minutes."]}}